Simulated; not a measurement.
{"formula": "CaMn2As2", "space_group": "P-3m1", "property": "phonon spectrum", "method": {"name": "harmonic phonons by finite displacements in r²SCAN", "program": "The DFT code for the forces and phonopy 4.13 for the interpolation, with our own scripts for the force constants and sums", "known_error": "In our tests of r²SCAN on magnetic insulators, mostly with a U, the highest optical frequency at Γ, without any longitudinal shift, was typically 1% from the measured one and at worst 35% (17 crystals), and the entropy, which lacks the spins' part, up to 22% too low (4)."}, "notes": ["The force constants are from frozen waves at 8 distinct wavevectors, on a superlattice that is at least 13 Å across.", "The LO–TO splitting is from Born charges and ε∞ found by perturbation theory with PBEsol+U, on the crystal as relaxed in PBEsol+U, with a U of 3.9 eV on Mn, so the longitudinal modes and the highest frequency are less sure than the rest.", "The optical frequencies at Γ are without the shift of the longitudinal modes.", "The sums over the modes are given whether or not the crystal survives to each temperature, and leave out anharmonicity, thermal expansion and the spins' part.", "An instability between the calculated wavevectors could be missed, as could a weak one to a uniform strain.", "The Debye temperature is that of a Debye spectrum with the same mean frequency, and can lie far from the usual one, which rests on the sound waves.", "The dispersion's lines are in the reciprocal axes of the conventional cell, and run from Γ up to the wave that doubles the primitive cell. A point with * is interpolated, which is least sure for the lowest branches, and can make a real mode imaginary. At ζ = 0 the longitudinal modes have their shift for that direction.", "The remaining notes are on the crystal's structure and ground state.", "A non-collinear magnetic order, of which none was calculated, may be lower.", "r²SCAN can choose the wrong magnetic order, or give one to a crystal that really has none."], "caution": "The crystal's structure or ground state is in some doubt; see the notes after the results.", "structure": {"cell": {"a": 4.225, "c": 6.968}, "sites": [["Ca", "1a", 0, 0, 0], ["Mn", "2d", "1/3", "2/3", 0.3797], ["As", "2d", "1/3", "2/3", 0.7414]], "relaxed_in": "r²SCAN", "starting_structure": "a calculated one from the Materials Project"}, "values": {"has_imaginary_modes": false, "highest_frequency_cm-1": 261, "optical_frequencies_at_gamma_cm-1": [100, 100, 153, 153, 164, 195, 206, 206, 208, 217, 217, 240], "highest_longitudinal_frequency_at_gamma_cm-1": 261, "frequencies_at_zone_boundary_cm-1": {"A": [62, 62, 72, 72, 89, 143, 158, 158, 184, 209, 209, 214, 214, 251, 256], "L": [72, 87, 112, 119, 146, 147, 156, 168, 180, 196, 202, 207, 210, 228, 243], "M": [76, 102, 106, 113, 141, 153, 159, 159, 181, 190, 202, 213, 213, 233, 237]}, "dispersion_cm-1": {"(ζ, 0, 0)": {"ζ = 0": [0, 0, 0, 100, 100, 153, 158, 163, 195, 206, 206, 208, 217, 240, 253], "ζ = 1/8*": [31, 34, 56, 102, 107, 152, 152, 166, 192, 205, 207, 210, 215, 239, 249], "ζ = 1/4": [55, 65, 101, 105, 120, 146, 151, 165, 184, 201, 209, 211, 215, 237, 240], "ζ = 3/8*": [70, 92, 104, 118, 133, 152, 157, 161, 173, 197, 204, 212, 217, 234, 237], "ζ = 1/2": [76, 102, 106, 113, 141, 153, 159, 159, 181, 190, 202, 213, 213, 233, 237]}, "(ζ, ζ, 0)": {"ζ = 0": [0, 0, 0, 100, 100, 153, 158, 163, 195, 206, 206, 208, 217, 240, 253], "ζ = 1/6*": [64, 77, 108, 112, 120, 147, 150, 164, 181, 202, 205, 212, 217, 236, 236], "ζ = 1/4": [86, 99, 113, 125, 135, 152, 159, 164, 168, 195, 199, 211, 217, 232, 234], "ζ = 1/3*": [93, 107, 107, 133, 151, 155, 155, 167, 167, 190, 190, 211, 215, 233, 233], "ζ = 1/2": [76, 102, 106, 113, 141, 153, 159, 159, 181, 190, 202, 213, 213, 233, 237]}, "(0, 0, ζ)": {"ζ = 0": [0, 0, 0, 100, 100, 153, 153, 163, 206, 206, 208, 217, 217, 221, 261], "ζ = 1/8*": [18, 18, 29, 97, 97, 154, 154, 162, 200, 207, 207, 216, 216, 229, 261], "ζ = 1/4*": [35, 35, 57, 91, 91, 156, 156, 158, 191, 207, 207, 216, 216, 239, 260], "ζ = 3/8*": [51, 51, 79, 81, 81, 149, 157, 157, 185, 209, 209, 214, 214, 247, 257], "ζ = 1/2": [62, 62, 72, 72, 89, 143, 158, 158, 184, 209, 209, 214, 214, 251, 256]}}, "density_of_states": {"bin_width_cm-1": 20, "percent_of_modes": [0, 0, 2, 6, 8, 11, 4, 16, 12, 8, 20, 10, 4, 0]}, "mean_frequency_cm-1": 163, "mean_frequency_by_element_cm-1": {"Ca": 166, "Mn": 167, "As": 158}, "debye_temperature_of_the_mean_frequency_K": 313, "widest_gap_cm-1": 0, "zero_point_energy_meV_per_atom": 30.3, "vibrational_free_energy_meV_per_atom": {"50 K": 30, "100 K": 26, "200 K": 8, "298 K": -21, "600 K": -155, "1000 K": -392}, "vibrational_entropy_J_per_K_mol_atoms": {"50 K": 2.8, "100 K": 10.7, "200 K": 24.1, "298 K": 33.3, "600 K": 50.2, "1000 K": 62.8}, "isochoric_heat_capacity_J_per_K_mol_atoms": {"50 K": 6.6, "100 K": 16.0, "200 K": 22.1, "298 K": 23.6, "600 K": 24.6, "1000 K": 24.8}, "isochoric_specific_heat_at_298_K_J_per_g_K": 0.393, "mean_on_site_force_constant_N_per_m": {"Ca": 68, "Mn": 101, "As": 124}, "rms_displacement_along_one_axis_at_298_K_Å": {"Ca": 0.096, "Mn": 0.093, "As": 0.086}, "rms_displacement_along_one_axis_at_0_K_Å": {"Ca": 0.052, "Mn": 0.047, "As": 0.041}, "rms_displacement_by_axis_at_298_K_Å": {"Ca": {"c": 0.094, "perpendicular to c": 0.097}, "Mn": {"c": 0.089, "perpendicular to c": 0.095}, "As": {"c": 0.084, "perpendicular to c": 0.086}}}, "measured": ["Measured: Debye temperature 297 K (trigonal CaAl2Si2-type, single crystal, calorimetric, heat capacity)."], "ground_state": {"method": "r²SCAN", "program": "dft", "energy_above_hull_meV_per_atom": 0, "magnetic_order": "antiferromagnetic"}, "notes_on_the_results": {"notes": ["The zone's boundary is listed only where a wave doubles the cell. The softest mode there has 52% of its kinetic energy on As and 48% on Mn, and moves the atoms mostly perpendicular to c. Mn moves furthest.", "The spectrum has no gap wider than 6 cm⁻¹.", "The forces are those of its calculated antiferromagnetic order at 0 K.", "The remaining notes are on the crystal's structure and ground state.", "Learned potentials relaxed some other structures of this formula and put them higher, and DFT didn't calculate them, so one may still be lower.", "In rougher runs, whose k-points may differ, another magnetic order lies only 0.3 meV per Mn above the one that is given, and has a gap in r²SCAN that is about 0.6 eV wider.", "Without a U, the gap in r²SCAN of a compound with moments on an open d shell can be several times too narrow."]}, "run_times": {"this_property": ["r²SCAN single point (5 atoms, 576 k-points, spin-polarised): 31 s on 4 vCPUs (AMD EPYC).", "r²SCAN single point, 10 runs (spin-polarised): from 18 s (5 atoms, 576 k-points) to 64 s (10 atoms, 288 k-points) on 16 vCPUs (AMD EPYC), summing to 6.0 min.", "r²SCAN single point, 30 runs (spin-polarised): from 31 s (10 atoms, 288 k-points) to 3.2 min (20 atoms, 144 k-points) on 16 vCPUs, summing to 55 min.", "PBEsol+U single point, 3 runs (5 atoms, spin-polarised): from 7 s (144 k-points) to 14 s (450 k-points) on 4 vCPUs (AMD EPYC), summing to 35 s.", "PBEsol+U relaxation (5 atoms, 240 k-points, spin-polarised, 5 steps): 14 s on 4 vCPUs (AMD EPYC).", "PBEsol+U single point with band energies, 3 runs (5 atoms, 450 k-points, spin-polarised): from 12 s (bands at 15 k-points) to 34 s (bands at 174 k-points) on 4 vCPUs (AMD EPYC), summing to 62 s.", "PBEsol+U DFPT permittivity and Born charges with their ground state (5 atoms, 243 k-points, 400-point k-mesh for the field's response in a reduced basis, 2,048-point k-mesh for the sum of the electric susceptibility, spin-polarised): 1.9 min on 16 vCPUs (AMD EPYC).", "phonopy, phonon spectrum and thermal properties from given force constants (5 atoms): 2 s on 4 vCPUs (Intel Xeon).", "phonopy, phonon density of states from given force constants (5 atoms): 2 s on 4 vCPUs (Intel Xeon).", "phonopy, phonon dispersion from given force constants (5 atoms): 1 s on 4 vCPUs (Intel Xeon).", "Together these used 17 vCPU-hours."]}}